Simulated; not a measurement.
{"title": "Selective deposition: binding and first reactions of Hf(NMe₂)₄ [tetrakis(dimethylamido)hafnium] on Ru(0001), with a full layer of H in fcc hollows", "notation": "A star marks what is bound to the surface. NMe₂ is dimethylamido.", "series": [{"series": "Selective deposition: Hf(NMe₂)₄ [tetrakis(dimethylamido)hafnium] on each surface", "what_changes": "the surface"}, {"series": "Selective deposition: each precursor on Ru(0001), with a full layer of H in fcc hollows", "what_changes": "the precursor"}], "method": {"slab": "The slab was cut from the bulk crystal, with 4 atomic layers. The lowest 2 are held at the bulk's places. For this record DFT relaxed all but the 32 held atoms of the slab's 80 (Ru₆₄H₁₆), in a periodic cell of 10.79 by 10.79 Å at 120° (1.01 nm²) that is 30 Å high.", "dft": "Plane-wave PAW DFT, with a cutoff of 510 eV (around which the plane waves fade out), a 3×3 mesh of k-points shifted from Γ by 0.5 and 0.5 of a step, Gaussian smearing of 0.2 eV and a dipole correction. Each gas is one molecule in a box, at the same cutoff. Structures were converged on r²SCAN+rVV10's own forces, to 0.03 eV/Å unless a doubt says otherwise, by our optimiser, in which a learned potential only chooses the next point. Each energy is then a single point with a search for lower electronic states, magnetic ones included. The values in optB88-vdW, rev-vdW-DF2 and RPBE are such single points on r²SCAN+rVV10's structures, and not those methods' own minima or saddles. RPBE has no dispersion term, so can put a state that dispersion binds, as it does a large adsorbed molecule, far too high.", "search_for_poses": "Poses of the whole molecule were proposed by the learned potential PET-MAD-S 1.6.0 and another learned potential, from 240 starts and by brief heating. DFT relaxed 7 of the lowest. The bound state is the lowest that stayed whole, of those and of the reactions' own starts, and a lower one may exist.", "search_for_reactions": "The sorts of reaction were chosen by rule, from the molecule's groups and the face's sites. Each was searched with the potential PET-MAD (PET-MAD-S 1.6, learned from r²SCAN without spin), with D3(BJ) added, from many docked starts at a few sites of each kind and from the lowest poses, by climbing from half-made bonds and by driving them. DFT followed the likeliest paths of the likeliest sorts, going by their tops and by how firmly their products are held. A product is its own path's, where one was joined, and a lower one may lie at another site. A saddle has a negative curvature in DFT, and was followed down on both sides. No barrier was searched for between the gas, the bound state and a path's own start. A lower path, or another reaction altogether, may exist.", "warnings": "The optimiser's points go through the program's interface for dynamics, which can warn of a trajectory's energy whenever the search jumps to an unrelated structure. A real change of electronic state at a given structure shows against its single point, and is then listed as a doubt.", "states": "All of these are r²SCAN+rVV10's, unless a key names another method. An atom's number is its place in the cell, and a bonded neighbour is any atom within about 1.3 times the sum of the covalent radii, which at a saddle can be a mere contact. Energies count from the surface before the step, with any arriving gas far away. An imaginary wavenumber is from DFT's curvature along a direction that the optimiser's model gave, so its size is a lower limit. Atoms' moments are Hirshfeld's. Where a molecule has no bound empty level, its LUMO is a state of its box. A d band's centre is taken from 10 eV below the Fermi level to 5 eV above. The dipole is the whole cell's, and is positive where its positive end is on top. Lists of vibrations hold the other atoms still, and so can give a smaller imaginary one. Positions are those of the molecule and the atoms that hold it, with the vacuum along +z."}, "known_errors": ["This method's transition states missed our check against measurements: r²SCAN+rVV10 put 18 of 19, mostly of small molecules on silicon and metals, lower against the gas than experiments do, and was off by 0.38 eV on average (76% of their mean size, or 3.7 decades in a rate at 250 °C), and rev-vdW-DF2 by 0.30 eV (59%). A second check judged r²SCAN+rVV10's mean errors by pass marks that we fixed beforehand. Its measurements are mostly of small molecules, and its desorptions mostly of weakly bound ones, near 200 K. The 55 free-energy barriers to desorption from metals were 22% off, mostly too high, which passes, but is no better than guessing one value for all (rev-vdW-DF2 was 30% off, mostly too low, and misses). Without Au and Ag r²SCAN+rVV10's error is 32%, which would miss. The 31 on bare oxides and graphite were 18% off, which passes (rev-vdW-DF2 was 29% off, and misses). The 20 prefactors of desorption were 1.5 decades off, mostly too high, which only just passes, but is no better than guessing one value for all. The 16 free-energy barriers to a first reaction on metals were 26% off, mostly too low, which misses (rev-vdW-DF2 was 26% off, mostly too low, and misses). The 14 free-energy barriers to a layer's decomposition on metals were 51% off, mostly too high, which misses, and is no better than guessing one value for all (rev-vdW-DF2 was 50% off, and misses). The worst was four times too high, in a perfect layer that left its fragments no free site, and 3 more layers gave no value. The 10 chances that a precursor reacts at a collision were 4.2 decades off, too high in 8, which misses, and is no better than guessing one value for all (rev-vdW-DF2 was 4.0 decades off, too high in 8, and misses). About half of those references are our estimates from the dose that saturates a face, whereas the calculation is for its best site. The 12 chances that H₂ or CH₄ reacts at a collision with a metal were 1.6 decades off, too high in 12, which passes (rev-vdW-DF2 was 1.0 decades off, too high in 10, and passes). The 43 full layers' densities were 27% off, which misses. On metals the outcome was right for 42 of 43 molecules that react on heating, and 18 of 27 that leave whole, which misses. Another 5 of its slowest cases hadn't ended. No rate was checked for a precursor of Mo, Ru or Hf, on a native oxide, or for any precursor on a layer.", "In r²SCAN+rVV10, 39 bound states moved by 0.02 eV on average (1% of the binding), and by 0.2 eV at most. The tops of 34 fastest reactions moved by 0.11 eV (11% of the barrier): four were lower by 0.1 to 0.5 eV, and three were higher, the worst by 0.8 and 1.2 eV. Once a slower reaction's top fell by 0.5 eV, which made it the fastest. Both searches share their potentials and their rules for sites, so they can miss the same path.", "Outside the rates, energies are electronic ones, extrapolated to no smearing, with no zero-point, thermal or entropy terms and no spin–orbit coupling. They hold for this slab and coverage, and the slab's size wasn't varied for this case.", "The face is one ideal slab, without steps, defects or impurities other than any that its description names, and it carries one such molecule in each cell.", "These are calculated steps on ideal slabs, and no forecast of whether or where a film grows, even where the methods agree. A rule that we built on such steps called 22 of 50 published cases of selective deposition rightly (44%), where always saying “no selectivity” gets 25."], "doubts": ["A ligand's leaving with one of the face's H wasn't among the sorts that were searched, and its top might be lower."], "binding": {"value": {"quantity": "adsorption energy, which is negative where it binds. With its sign turned it's the barrier to desorption, if none lies in the way of adsorption", "eV": {"r²SCAN+rVV10": -1.17, "optB88-vdW": -1.19, "rev-vdW-DF2": -0.92, "RPBE": 1.31}, "agreement": "The slab's 3 methods with dispersion agree on the sign, and span 0.27 eV, or 23% of r²SCAN+rVV10's value. RPBE, without dispersion, has the opposite sign to r²SCAN+rVV10."}, "relaxed_poses_above_the_lowest_in_r²SCAN+rVV10_eV": "0.00 (it reacted), 0.01 (it reacted), 0.17 (it reacted), 0.44, 0.47, 0.53, 0.60. These are the relaxations' own energies, before any search for a lower magnetic state.", "held_by": "no bond or hydrogen bond, going by distances", "shortest_distances_Å": {"its Hf to the face's Ru": 4.06}, "states": {"the surface alone": {"bonded_neighbours_Å": {"Ru50": "H69 1.87, H70 1.87, H65 1.87, 9 Ru at 2.62 to 2.70", "Ru61": "H68 1.87, H65 1.87, H80 1.87, 9 Ru at 2.62 to 2.70"}, "bader_charges_e": {"Ru50": 0.21, "Ru61": 0.21}, "work_function_eV": 5.07, "d_band_centres_from_the_fermi_level_eV": {"Ru50": -1.93, "Ru61": -1.93}, "dipole_e_Å": 0.05}, "the free molecule": {"bonded_neighbours_Å": {"Hf81": "N110 2.03, N83 2.03, N92 2.03, N101 2.04"}, "bader_charges_e": {"Hf81": 2.4}, "homo_lumo_gap_eV": {"r²SCAN+rVV10": 4.44}}, "the bound molecule": {"bonded_neighbours_Å": {"Ru50": "H70 1.86, H69 1.88, H65 1.88, 9 Ru at 2.64 to 2.70", "Ru61": "H80 1.86, H68 1.87, H65 1.87, 9 Ru at 2.63 to 2.70", "Hf81": "N110 2.04, N92 2.04, N101 2.06, N83 2.07"}, "bader_charges_e": {"Ru50": 0.21, "Ru61": 0.2, "Hf81": 2.4, "sum over the atoms from the gas": 0.22}, "work_function_eV": 4.09, "dipole_e_Å": 0.6}}, "vibrations": {"method": "r²SCAN+rVV10, harmonic, with imaginary wavenumbers written as negative", "moving_atoms": "C8H24HfN4", "zero_point_energy_less_the_reactants_eV": 0.04, "wavenumbers_per_cm": [3102, 3086, 3084, 3080, 3064, 3056, 3051, 3044, 2969, 2968, 2963, 2962, 2961, 2956, 2950, 2946, 2929, 2926, 2922, 2920, 2919, 2919, 2914, 2913, 1508, 1506, 1496, 1493, 1489, 1483, 1479, 1477, 1470, 1467, 1461, 1460, 1459, 1456, 1450, 1447, 1445, 1443, 1440, 1439, 1425, 1424, 1421, 1416, 1271, 1266, 1259, 1254, 1175, 1166, 1163, 1155, 1144, 1135, 1132, 1129, 1096, 1088, 1085, 1082, 1075, 1072, 1071, 1067, 981, 956, 945, 944, 535, 527, 521, 515, 349, 342, 339, 319, 309, 300, 299, 290, 258, 252, 240, 233, 229, 221, 214, 192, 174, 172, 167, 152, 146, 137, 133, 118, 114, 103, 87, 82, 55, 52, 42, 35, 24, 22, 21]}, "positions_Å": "Ru50 0.00 3.12 12.37; Ru61 -1.35 0.78 12.36; Hf81 -0.06 1.57 16.14; C82 2.89 1.09 16.06; N83 1.63 0.42 15.81; C84 1.80 -1.01 15.92; H85 3.65 0.81 15.31; H86 2.80 2.18 16.01; H87 3.30 0.83 17.05; H88 2.64 -1.35 15.31; H89 0.92 -1.54 15.57; H90 2.00 -1.31 16.96; C91 1.04 2.24 18.86; N92 -0.07 1.62 18.17; C93 -1.07 1.15 19.11; H94 1.55 1.53 19.53; H95 1.78 2.62 18.16; H96 0.71 3.09 19.48; H97 -1.92 0.72 18.59; H98 -1.44 1.97 19.74; H99 -0.66 0.39 19.79; C100 1.28 4.50 15.90; N101 0.15 3.60 15.83; C102 -1.07 4.30 16.16; H103 2.20 4.01 15.58; H104 1.42 4.88 16.92; H105 1.13 5.37 15.25; H106 -1.93 3.61 16.21; H107 -1.00 4.81 17.13; H108 -1.32 5.05 15.39; C109 -3.24 1.21 15.95; N110 -1.89 0.70 15.95; C111 -1.89 -0.73 16.21; H112 -3.28 2.25 15.62; H113 -3.88 0.64 15.26; H114 -3.70 1.14 16.95; H115 -0.87 -1.10 16.36; H116 -2.46 -0.97 17.12; H117 -2.33 -1.29 15.38"}, "reactions": [{"sort": "a reaction in which its N bonds to the face's H", "equation": "Hf(NMe₂)₄ → HfC₈H₂₄N₄(H)*, with what it took from the face in brackets, and then C₂H₇N leaves to the gas, taking the face's H with it", "reacting_bonds": {"where_the_path's_search_began": "as in a pose that reacted while it was relaxed", "bonds_to_form": ["N83–H72"], "pairs_that_the_search_drew_together": ["Hf81–Ru64"]}, "outcome": "One saddle was found on the path. The product has a lower form, which a learned potential found and DFT relaxed, and the way to it wasn't calculated. The reaction energy is that form's. The by-product was then taken away and the rest relaxed by DFT, with no saddle for its leaving searched for.", "doubts": ["Some of these results are doubtful; see the notes after them."], "values": [{"quantity": "barrier, from the bound molecule to the highest saddle", "eV": {"r²SCAN+rVV10": 0.66, "optB88-vdW": 0.58, "rev-vdW-DF2": 0.56, "RPBE": 0.09}, "agreement": "The slab's 3 methods with dispersion span 0.10 eV, or 15% of r²SCAN+rVV10's value."}, {"quantity": "energy of the highest saddle, from the reactants apart", "eV": {"r²SCAN+rVV10": -0.5, "optB88-vdW": -0.61, "rev-vdW-DF2": -0.35, "RPBE": 1.39}, "agreement": "The slab's 3 methods with dispersion agree on the sign, and span 0.26 eV, or 52% of r²SCAN+rVV10's value. RPBE, without dispersion, has the opposite sign to r²SCAN+rVV10."}, {"quantity": "reaction energy with all the products on the surface, from the reactants apart", "eV": {"r²SCAN+rVV10": -1.58, "optB88-vdW": -1.6, "rev-vdW-DF2": -1.31, "RPBE": 0.91}, "agreement": "The slab's 3 methods with dispersion agree on the sign, and span 0.29 eV, or 18% of r²SCAN+rVV10's value. RPBE, without dispersion, has the opposite sign to r²SCAN+rVV10."}, {"quantity": "reaction energy with the by-product in the gas, from the reactants apart", "eV": {"r²SCAN+rVV10": -1.02, "optB88-vdW": -1.02, "rev-vdW-DF2": -0.83, "RPBE": 0.5}, "agreement": "The slab's 3 methods with dispersion agree on the sign, and span 0.19 eV, or 19% of r²SCAN+rVV10's value. RPBE, without dispersion, has the opposite sign to r²SCAN+rVV10."}, {"quantity": "desorption energy of the by-product, which includes the surface's relaxation afterwards, with no barrier searched for", "eV": {"r²SCAN+rVV10": 0.56, "optB88-vdW": 0.58, "rev-vdW-DF2": 0.48, "RPBE": -0.41}, "agreement": "The slab's 3 methods with dispersion agree on the sign, and span 0.10 eV, or 18% of r²SCAN+rVV10's value. RPBE, without dispersion, has the opposite sign to r²SCAN+rVV10."}], "states": [{"state": "the path's start", "is": "a minimum", "energy_eV": -0.98, "lengths_Å": {"N83–H72": 3.09, "Hf81–Ru64": 4.9}, "bonded_neighbours_Å": {"Ru64": "H79 1.86, H67 1.86, H68 1.86, 9 Ru at 2.62 to 2.70", "H72": "Ru49 1.86, Ru52 1.86, Ru53 1.88", "Hf81": "N101 2.02, N92 2.02, N110 2.06, N83 2.06", "N83": "C84 1.44, C82 1.45, Hf81 2.06"}, "bader_charges_e": {"Ru64": 0.21, "H72": -0.24, "Hf81": 2.4, "N83": -1.26, "sum over the atoms from the gas": 0.11}, "work_function_eV": 4.33, "dipole_e_Å": 0.46}, {"state": "the saddle", "is": "a saddle", "energy_eV": -0.5, "lengths_Å": {"N83–H72": 1.73, "Hf81–Ru64": 4.71}, "imaginary_wavenumber_per_cm": 498, "bonded_neighbours_Å": {"Ru64": "H67 1.85, H79 1.86, H68 1.87, 9 Ru at 2.62 to 2.70", "H72": "Ru49 1.75", "Hf81": "N101 2.01, N92 2.01, N110 2.02, N83 2.15", "N83": "C84 1.46, C82 1.46, Hf81 2.15"}, "bader_charges_e": {"Ru64": 0.2, "H72": 0.02, "Hf81": 2.39, "N83": -1.17, "sum over the atoms from the gas": 0.21}, "work_function_eV": 3.64, "dipole_e_Å": 0.84, "other_bonds_since_the_reactants": "Ru52–H72 and Ru53–H72 parted"}, {"state": "the path's end", "is": "a minimum", "energy_eV": -1.35, "lengths_Å": {"N83–H72": 1.04, "Hf81–Ru64": 4.68}, "bonded_neighbours_Å": {"Ru64": "H67 1.85, H68 1.86, H79 1.87, 9 Ru at 2.62 to 2.71", "H72": "N83 1.04", "Hf81": "N110 1.99, N101 1.99, N92 2.01, N83 2.28, C100 2.82", "N83": "H72 1.04, C84 1.48, C82 1.48, Hf81 2.28"}, "bader_charges_e": {"Ru64": 0.18, "H72": 0.39, "Hf81": 2.37, "N83": -1.17, "sum over the atoms from the gas": 0.35}, "work_function_eV": 2.55, "dipole_e_Å": 1.46, "other_bonds_since_the_reactants": "Ru49–H72, Ru52–H72 and Ru53–H72 parted"}, {"state": "the settled product", "bonded_neighbours_Å": {"Ru64": "H67 1.85, H79 1.87, H68 1.87, 9 Ru at 2.63 to 2.73", "H72": "N83 1.04", "Hf81": "N110 2.00, N101 2.02, N92 2.05, N83 2.30", "N83": "H72 1.04, C82 1.48, C84 1.48, Hf81 2.30"}, "bader_charges_e": {"Ru64": 0.17, "H72": 0.38, "Hf81": 2.37, "N83": -1.17}, "work_function_eV": 3.25, "dipole_e_Å": 1.06}, {"state": "the product without its by-product", "bonded_neighbours_Å": {"Ru64": "H68 1.80, H67 1.80, H79 1.80, 9 Ru at 2.66 to 2.73, Hf81 2.89", "Hf81": "N110 2.02, N101 2.02, N92 2.02, Ru64 2.89"}, "bader_charges_e": {"Ru64": 0.02, "Hf81": 2.3}, "work_function_eV": 3.93, "dipole_e_Å": 0.68}], "vibrations_at_its_top": {"method": "r²SCAN+rVV10, harmonic, with imaginary wavenumbers written as negative", "moving_atoms": "C8H25HfN4", "zero_point_energy_less_the_reactants_eV": -0.03, "wavenumbers_per_cm": [3095, 3082, 3072, 3071, 3063, 3036, 3012, 2993, 2984, 2984, 2982, 2977, 2975, 2973, 2972, 2972, 2942, 2938, 2937, 2934, 2933, 2929, 2923, 2921, 1512, 1511, 1502, 1494, 1491, 1490, 1482, 1478, 1475, 1471, 1464, 1462, 1460, 1457, 1455, 1451, 1447, 1444, 1438, 1434, 1431, 1429, 1423, 1416, 1283, 1281, 1273, 1238, 1183, 1174, 1167, 1151, 1148, 1146, 1140, 1139, 1098, 1094, 1088, 1085, 1080, 1078, 1071, 1055, 1020, 974, 960, 955, 918, 771, 538, 536, 533, 489, 399, 319, 312, 297, 294, 287, 278, 271, 268, 265, 251, 243, 224, 213, 204, 199, 182, 172, 166, 157, 141, 128, 122, 97, 93, 83, 79, 71, 52, 47, 38, 25, 18, 17, 11, -504]}, "positions_Å": {"the saddle": "Ru49 6.79 10.09 12.40; Ru64 5.40 7.78 12.34; H72 7.42 9.73 14.00; Hf81 6.16 8.74 16.89; C82 7.50 11.30 15.91; N83 7.57 9.86 15.72; C84 8.95 9.41 15.82; H85 8.09 11.83 15.15; H86 6.47 11.66 15.84; H87 7.91 11.60 16.89; H88 9.03 8.34 15.58; H89 9.36 9.57 16.83; H90 9.60 9.94 15.12; C91 7.54 9.74 19.31; N92 7.10 8.53 18.66; C93 7.47 7.35 19.41; H94 8.64 9.80 19.40; H95 7.22 10.63 18.75; H96 7.12 9.83 20.32; H97 7.12 6.45 18.91; H98 7.04 7.37 20.42; H99 8.56 7.27 19.52; C100 3.66 9.92 16.10; N101 4.53 9.86 17.27; C102 4.03 10.62 18.38; H103 4.07 9.32 15.28; H104 3.54 10.94 15.72; H105 2.66 9.51 16.31; H106 4.70 10.53 19.24; H107 3.93 11.69 18.14; H108 3.04 10.27 18.70; C109 4.40 6.19 16.25; N110 5.68 6.86 16.34; C111 6.79 5.94 16.17; H112 3.58 6.91 16.34; H113 4.28 5.66 15.30; H114 4.28 5.45 17.06; H115 7.75 6.45 16.26; H116 6.77 5.13 16.92; H117 6.77 5.46 15.18", "the product without its by-product": "Ru64 5.40 7.80 12.40; Hf81 5.57 7.84 15.29; C91 8.43 8.20 16.59; N92 7.40 7.37 15.99; C93 7.83 5.98 15.94; H94 9.35 8.17 15.99; H95 8.11 9.23 16.67; H96 8.69 7.84 17.60; H97 7.98 5.57 16.95; H98 8.78 5.88 15.39; H99 7.10 5.35 15.42; C100 3.91 10.07 16.77; N101 5.11 9.64 16.08; C102 6.04 10.74 15.93; H103 3.24 9.23 16.97; H104 3.36 10.81 16.17; H105 4.16 10.54 17.73; H106 6.41 11.08 16.90; H107 6.91 10.45 15.32; H108 5.57 11.59 15.41; C109 2.84 6.82 15.98; N110 4.26 6.55 16.10; C111 4.49 5.29 16.78; H112 2.38 6.95 16.97; H113 2.65 7.72 15.40; H114 2.32 6.00 15.46; H115 5.55 5.12 16.97; H116 3.97 5.27 17.75; H117 4.10 4.44 16.18"}, "notes_on_the_results": {"doubts": ["Its by-product was taken away and the rest relaxed. A short scan of any bond that held it met nothing harder than the reaction itself, but no saddle was searched for, so the rate is an upper limit."]}}, {"sort": "scission of its Hf–NMe₂ bond", "equation": "Hf(NMe₂)₄ → Hf(NMe₂)₃* + NMe₂*", "outcome": "DFT joined no sound path from the reactants to the product. Nor did it find a saddle near the proposed top.", "doubts": ["Some of these results are doubtful; see the notes after them."], "values": [{"quantity": "barrier, from the bound molecule to the constrained top", "eV": {"r²SCAN+rVV10": 0.68, "optB88-vdW": 0.76, "rev-vdW-DF2": 0.73, "RPBE": 1.25}, "agreement": "The slab's 3 methods with dispersion span 0.08 eV, or 12% of r²SCAN+rVV10's value."}, {"quantity": "energy of the constrained top, from the reactants apart", "eV": {"r²SCAN+rVV10": -0.49, "optB88-vdW": -0.43, "rev-vdW-DF2": -0.19, "RPBE": 2.56}, "agreement": "The slab's 3 methods with dispersion agree on the sign, and span 0.30 eV, or 61% of r²SCAN+rVV10's value. RPBE, without dispersion, has the opposite sign to r²SCAN+rVV10."}, {"quantity": "reaction energy with all the products on the surface, from the reactants apart", "eV": {"r²SCAN+rVV10": -0.68, "optB88-vdW": -0.67, "rev-vdW-DF2": -0.41, "RPBE": 2.39}, "agreement": "The slab's 3 methods with dispersion agree on the sign, and span 0.27 eV, or 40% of r²SCAN+rVV10's value. RPBE, without dispersion, has the opposite sign to r²SCAN+rVV10."}], "states": [{"state": "the constrained top", "lengths_Å": {"Hf81–N101": 3.32, "N101–Ru50": 2.13}, "bonded_neighbours_Å": {"Ru50": "H65 1.82, H70 1.83, H69 1.93, N101 2.13, 9 Ru at 2.71 to 2.91", "Hf81": "N110 2.02, N92 2.02, N83 2.04, H72 2.33, H68 2.34, Ru49 2.97", "N101": "C100 1.45, C102 1.45, Ru50 2.13"}, "bader_charges_e": {"Ru50": 0.44, "Hf81": 2.33, "N101": -1.02}, "work_function_eV": 3.87, "dipole_e_Å": 0.72}, {"state": "the surface after the step", "is": "a minimum", "energy_eV": -0.68, "lengths_Å": {"Hf81–N83": 5.58, "Hf81–Ru61": 4.89, "N83–Ru49": 2.0}, "bonded_neighbours_Å": {"Ru49": "H72 1.79, H68 1.83, H69 1.93, N83 2.00, 9 Ru at 2.72 to 3.01", "Ru61": "H68 1.82, H65 1.87, H80 1.87, 9 Ru at 2.60 to 2.77", "Hf81": "N101 2.02, N92 2.03, N110 2.04, H79 2.31, H75 2.31, Ru60 3.10, Ru55 3.22, Ru59 3.24", "N83": "C84 1.44, C82 1.44, Ru49 2.00"}, "bader_charges_e": {"Ru49": 0.52, "Ru61": 0.19, "Hf81": 2.31, "N83": -0.98, "sum over the atoms from the gas": 0.53}, "moments_muB": {"cell": 0.69, "Ru49": 0.27, "Ru61": 0.02, "Hf81": 0.0, "N83": 0.24}, "work_function_eV": 3.67, "dipole_e_Å": 0.83, "other_bonds_since_the_reactants": "Ru55–Hf81, Ru59–Hf81, Ru60–Hf81, H75–Hf81 and H79–Hf81 formed"}], "notes_on_the_results": {"doubts": ["Its top is no saddle, but a structure on the way that stands in for one, so it's rough.", "In the surface after the step the molecule comes within 2.3 Å of its periodic image, so the values are those of a crowded layer.", "The single point of the surface after the step has a force of 0.11 eV/Å, where the run that made its structure had 0.01. That run had no spin, and the single point has moments."]}}], "other_sorts_that_were_searched": [{"sort": "scission of one of its C–H bonds", "equation": "Hf(NMe₂)₄ → C₈H₂₃HfN₄* + H*, by C–H scission", "outcome": "DFT followed it, but its top, its product or its rate was unsound, so its values are left out. As calculated it wasn't clearly faster than those that are given, though it might be."}], "rates": {"about": "Rates are by transition-state theory, from each named method's energies on r²SCAN+rVV10's structures, with a value for each temperature. The spread is the range of the methods' logarithms. rev-vdW-DF2 and optB88-vdW are close kin, so their agreement shows little. Gases are ideal, with their translation, rigid rotation, symmetry number and spin. Calculated vibrations are r²SCAN+rVV10's harmonic ones, of the whole molecule and of the surface's light atoms that it engages. A small imaginary one counts as real, and any under 50 cm⁻¹ is raised to that. Estimated vibrations come from a rule of ours, which turns a gas's rigid motions into soft vibrations and is fitted to calculated ones, so their prefactors are only typical ones. On 919 calculated states, most of them outside that fit, it misses the free energy's thermal part by 12% on average (about 13-fold in a rate at 280 °C), and by far more with bulky ligands, so it's shifted to match a like calculated state where there is one. Every site is taken to cover 0.2 nm², to match the calculated one, to ignore its neighbours and to trap each molecule that strikes it while it's empty. Desorption follows from that by detailed balance. “At once” marks a constant over kT/h, about 10¹³ s⁻¹, where this theory fails and no spread is given. A reaction's rate is how fast an unreacted site is converted for good, if that were its only reaction. A product can fall back until its by-product leaves, or until a further step uses it up, which is assumed to take a second. Only the time that a site spends unreacted is counted, so a rate can exceed that step's. The rate includes the wait for a molecule, so it can't exceed the collisions, and methods that all reach that limit may still differ on the barrier. Tunnelling, other conformers and a weakly bound molecule's free gliding are left out, so the spread isn't the whole error. These are single steps on an ideal face, and not rates of growth.", "celsius": [150, 250, 350, 450], "gas_pressure_Pa": 10, "log10_collisions_with_a_site_per_second": [4.1, 4.1, 4.0, 4.0], "the_whole_molecule": {"vibrations": "calculated", "entropy_of_adsorption_J_per_mol_K_at_250_C_and_1_bar": -236, "desorption": {"log10_prefactor_per_second_at_250_C": 20.2, "arrhenius_activation_energy_eV_at_250_C": {"r²SCAN+rVV10": 1.07, "rev-vdW-DF2": 0.82, "optB88-vdW": 1.09}, "log10_rate_constant_per_second": {"r²SCAN+rVV10": [7.4, 9.9, 11.5, 12.7], "rev-vdW-DF2": [10.4, 12.3, "at once", "at once"], "optB88-vdW": [7.1, 9.7, 11.3, 12.5], "spread": [3.3, 2.6, null, null]}}, "log10_share_of_sites_taken_if_it_did_not_react": {"r²SCAN+rVV10": [-3.3, -5.8, -7.5, -8.7], "rev-vdW-DF2": [-6.3, -8.2, -9.5, -10.4], "optB88-vdW": [-3.0, -5.6, -7.3, -8.5], "spread": [3.3, 2.6, 2.2, 1.9]}}, "reactions": [{"equation": "Hf(NMe₂)₄ → HfC₈H₂₄N₄(H)*, with what it took from the face in brackets, and then C₂H₇N leaves to the gas, taking the face's H with it", "vibrations": "calculated", "over_its_transition_state_from_the_bound_molecule": {"log10_prefactor_per_second_at_250_C": 13.9, "arrhenius_activation_energy_eV_at_250_C": {"r²SCAN+rVV10": 0.64, "rev-vdW-DF2": 0.54, "optB88-vdW": 0.56}, "log10_rate_constant_per_second": {"r²SCAN+rVV10": [6.3, 7.7, 8.7, 9.5], "rev-vdW-DF2": [7.5, 8.7, 9.6, 10.2], "optB88-vdW": [7.3, 8.6, 9.4, 10.1], "spread": [1.2, 1.0, 0.9, 0.7]}}, "log10_reverse_rate_constant_per_second": {"r²SCAN+rVV10": [4.1, 6.1, 7.4, 8.4], "rev-vdW-DF2": [5.6, 7.3, 8.4, 9.3], "optB88-vdW": [5.3, 7.0, 8.2, 9.1], "spread": [1.5, 1.2, 1.0, 0.9]}, "desorption_of_its_by_product": {"log10_prefactor_per_second_at_250_C": 17.3, "arrhenius_activation_energy_eV_at_250_C": {"r²SCAN+rVV10": 0.46, "optB88-vdW": 0.48}, "log10_rate_constant_per_second": {"r²SCAN+rVV10": [11.8, 12.8, "at once", "at once"], "rev-vdW-DF2": [12.7, "at once", "at once", "at once"], "optB88-vdW": [11.5, 12.7, "at once", "at once"], "spread": [1.2, null, null, null]}}, "log10_chance_that_a_colliding_molecule_reacts_before_it_leaves": {"r²SCAN+rVV10": [-1.2, -2.2, -2.8, -3.2], "rev-vdW-DF2": [-2.9, -3.6, -4.0, -4.3], "optB88-vdW": [-0.2, -1.1, -1.9, -2.5], "spread": [2.7, 2.5, 2.1, 1.8]}, "log10_rate_per_site_per_second_if_it_were_the_only_reaction": {"r²SCAN+rVV10": [2.9, 1.9, 1.2, 0.8], "rev-vdW-DF2": [1.2, 0.5, 0.1, -0.2], "optB88-vdW": [3.9, 3.0, 2.1, 1.5], "spread": [2.7, 2.5, 2.0, 1.7]}}, {"equation": "Hf(NMe₂)₄ → Hf(NMe₂)₃* + NMe₂*", "note": "A constrained structure stands in for its transition state, so its rate is rough. By r²SCAN+rVV10 at 150 °C its product mostly falls back, so its rate rests on the assumed further step, and would be higher if that is quicker, as when its parts move apart on the metal or one of them desorbs.", "vibrations": "calculated and estimated", "over_its_transition_state_from_the_bound_molecule": {"log10_prefactor_per_second_at_250_C": 13.9, "log10_rate_constant_per_second": {"r²SCAN+rVV10": [6.1, 7.6, 8.6, 9.4], "rev-vdW-DF2": [5.5, 7.1, 8.2, 9.0], "optB88-vdW": [5.1, 6.8, 7.9, 8.8], "spread": [1.0, 0.8, 0.7, 0.6]}}, "log10_rate_per_site_per_second_if_it_were_the_only_reaction": {"r²SCAN+rVV10": [-11.4, -12.4, -13.1, -13.6], "rev-vdW-DF2": [-14.6, -15.1, -15.3, -15.5], "optB88-vdW": [-11.4, -12.5, -13.2, -13.7], "spread": [3.2, 2.7, 2.2, 1.9]}}]}, "run_times": ["placing of the adsorbate's starts, by geometry alone: 9 s on 4 vCPUs (AMD EPYC).", "relaxations with a learned potential, and not DFT, 2 runs (117 atoms): 3 to 44 s each on one shared H100.", "anneals by molecular dynamics, and relaxations with a learned potential, and not DFT, 4 runs (117 atoms): 34 to 77 s each on one shared H100.", "search for poses with the learned potential PET-MAD-S 1.6.0 and D3 (117 atoms): 1,741 s on 16 vCPUs (AMD EPYC).", "r²SCAN+rVV10 relaxation, with the learned potential PET-MAD choosing the steps, 17 runs (80 to 117 atoms): 120 to 2,103 s each on 16 vCPUs (AMD EPYC, Intel Xeon).", "r²SCAN+rVV10 single point, with a search for lower electronic states, 17 runs (80 to 117 atoms): 597 to 3,672 s each on 16 vCPUs (AMD EPYC, Intel Xeon).", "r²SCAN+rVV10 relaxation of a molecule in the DFT code, with the learned potential PET-MAD choosing the steps (37 atoms): 169 s on 16 vCPUs (AMD EPYC).", "r²SCAN+rVV10 single point of a molecule in the DFT code, with a search for lower electronic states (37 atoms): 47 s on 16 vCPUs (AMD EPYC).", "search for the step's paths with the learned potential PET-MAD and D3(BJ), 2 runs (117 atoms): 4,870 to 4,972 s each on 16 vCPUs (AMD EPYC, Intel Xeon).", "r²SCAN+rVV10 search for saddles and their ends in the DFT code, with the learned potential PET-MAD choosing the steps, 3 runs (117 atoms): 4,035 to 20,702 s each on 32 vCPUs (AMD EPYC, Intel Xeon).", "search for the lowest product with the learned potential PET-MAD and D3(BJ), 2 runs (117 atoms): 510 to 857 s each on 16 vCPUs (AMD EPYC, Intel Xeon).", "r²SCAN+rVV10 search near a path's top in the DFT code, with the learned potential PET-MAD choosing the steps, 3 runs (117 atoms): 367 to 2,833 s each on 16 vCPUs (AMD EPYC, Intel Xeon).", "rev-vdW-DF2 single point, with a search for lower electronic states, 7 runs (80 to 117 atoms): 302 to 1,423 s each on 16 vCPUs (AMD EPYC, Intel Xeon).", "optB88-vdW single point, with a search for lower electronic states, 7 runs (80 to 117 atoms): 307 to 1,350 s each on 16 vCPUs (AMD EPYC, Intel Xeon).", "RPBE single point, with a search for lower electronic states, 7 runs (80 to 117 atoms): 247 to 1,280 s each on 16 vCPUs (AMD EPYC, Intel Xeon).", "r²SCAN+rVV10 relaxation, with the learned potential PET-MAD choosing the steps (117 atoms): 562 s on 32 vCPUs (Intel Xeon).", "r²SCAN+rVV10 single point, with a search for lower electronic states (117 atoms): 336 s on 32 vCPUs (AMD EPYC).", "rev-vdW-DF2 single point of a molecule in the DFT code, with a search for lower electronic states (37 atoms): 23 s on 16 vCPUs (AMD EPYC).", "optB88-vdW single point of a molecule in the DFT code, with a search for lower electronic states (37 atoms): 24 s on 16 vCPUs (AMD EPYC).", "RPBE single point of a molecule in the DFT code, with a search for lower electronic states (37 atoms): 21 s on 16 vCPUs (AMD EPYC).", "rev-vdW-DF2 single point, with a search for lower electronic states (117 atoms): 349 s on 32 vCPUs (Intel Xeon).", "optB88-vdW single point, with a search for lower electronic states (117 atoms): 289 s on 32 vCPUs (Intel Xeon).", "RPBE single point, with a search for lower electronic states (117 atoms): 175 s on 32 vCPUs (AMD EPYC).", "rev-vdW-DF2 single points on 3 structures in the DFT code, with a search for lower electronic states (117 atoms): 1,157 s on 16 vCPUs (AMD EPYC).", "optB88-vdW single points on 3 structures in the DFT code, with a search for lower electronic states (117 atoms): 3,724 s on 16 vCPUs (Intel Xeon).", "RPBE single points on 3 structures in the DFT code, with a search for lower electronic states (117 atoms): 3,702 s on 16 vCPUs (Intel Xeon).", "r²SCAN+rVV10 force constants by finite differences in the DFT code, 13 runs (37 to 117 atoms): 387 to 10,957 s each on 16 vCPUs (AMD EPYC, Intel Xeon).", "r²SCAN+rVV10 relaxation of a molecule in the DFT code, with the learned potential PET-MAD choosing the steps (10 atoms): 21 s on 8 vCPUs (AMD EPYC).", "r²SCAN+rVV10 single point of a molecule in the DFT code, with a search for lower electronic states (10 atoms): 28 s on 8 vCPUs (AMD EPYC).", "r²SCAN+rVV10 scan of a by-product's bond to the surface in the DFT code, with the learned potential PET-MAD choosing the steps (117 atoms): 1,041 s on 16 vCPUs (AMD EPYC).", "r²SCAN+rVV10 force constants by finite differences in the DFT code (10 atoms): 160 s on 8 vCPUs (AMD EPYC).", "rev-vdW-DF2 single point of a molecule in the DFT code, with a search for lower electronic states (10 atoms): 14 s on 8 vCPUs (AMD EPYC).", "optB88-vdW single point of a molecule in the DFT code, with a search for lower electronic states (10 atoms): 15 s on 8 vCPUs (AMD EPYC).", "RPBE single point of a molecule in the DFT code, with a search for lower electronic states (10 atoms): 8 s on 8 vCPUs (AMD EPYC)."]}